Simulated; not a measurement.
{"formula": "La4CoCu3", "space_group": "Pmm2", "property": "orbital make-up of the electronic states", "method": {"name": "r²SCAN, with Löwdin's projections of the states", "program": "our DFT code", "known_error": "In our tests on 61 crystals, our DFT code and VASP agreed within 0.05 eV on a centre and 1 point on a share nine times in ten, but another choice of orbitals often changes a share by 10 to 60% of itself, and typically moves a centre by 0.1 eV, or by 0.3 for an early metal's d and 0.7 for a metal's p."}, "notes": ["Our DFT code projects the states on free atoms' orbitals, made orthogonal by Löwdin's method, and our own script averages over energy, so counts and shares are approximate.", "A shell's centre is the mean energy of the middle 80% of its filled states, over all its element's atoms, and its marks are the means around their 10% and 90% points. Its count includes its share of the bonds, so a formally empty shell has one too.", "Energies are from the Fermi level, and states are counted down to −12 eV, or −17 for La 5d. A shell may have gaps between its marks, so its centre is a mean and needn't be a level. Weight in a distant band can pull a mark far out, and the centre too.", "Densities of states are of both spins, and are converged to about 5%, except beside narrow peaks and in dips. Those at the Fermi level are averaged over about 0.1 eV, so beside a steep edge they take in its tail.", "The rest of the states lies in shells that aren't named, such as most elements' outer s, or in no orbital, as between the atoms. Most metals' empty p shells aren't projected on, so their neighbours' counts and shares take in part of that weight.", "The d shell of La is wide enough to take in part of the neighbours' states, so its weight in the filled states and at the Fermi level can be too high.", "The f shell of La is empty in the free atom, so its count is mixed in from other states, and its weight in the filled states and at the Fermi level depends much on the projection.", "The remaining notes are on the crystal's structure and ground state.", "r²SCAN puts the magnetic metals Cr, Fe and Co too low in energy beside many of their compounds, so one that has been made can seem unstable, most of all where that element is among its competing phases.", "r²SCAN can give a metal moments that are too large, or that the real one lacks, and can choose the wrong order."], "values": {"filled_shells": {"La 5d": {"electrons_per_atom": 2.4, "centre_eV": -1.71, "lower_mark_eV": -3.9, "upper_mark_eV": -0.2}, "La 4f": {"electrons_per_atom": 0.2, "centre_eV": -1.46, "lower_mark_eV": -3.5, "upper_mark_eV": -0.2}, "Co 3d": {"electrons_per_atom": 7.8, "centre_eV": -1.8, "lower_mark_eV": -3.0, "upper_mark_eV": -0.8}, "Cu 3d": {"electrons_per_atom": 9.7, "centre_eV": -3.25, "lower_mark_eV": -3.7, "upper_mark_eV": -2.7}}, "states_at_the_fermi_level_per_eV_per_atom": 0.82, "mean_states_per_eV_per_atom_in_ranges_from_the_fermi_level": {"−1.5 to 0 eV": 0.9, "−0.3 to 0 eV": 0.81, "0 to 0.3 eV": 0.83, "0 to 1.5 eV": 1.19}, "shares_at_the_fermi_level_percent": {"La 5d": 63, "Co 3d": 7, "La 4f": 6, "Cu 3d": 3, "the rest": 20}, "states_at_the_fermi_level_per_eV_per_atom_of_its_element": {"La 5d": 1.03, "La 4f": 0.1, "Co 3d": 0.46, "Cu 3d": 0.071}}, "structure": {"cell": {"a": 3.929, "b": 4.6, "c": 10.832}, "sites": [["La", "1a", 0, 0, 0], ["La", "1b", 0, 0.5, 0.29], ["La", "1c", 0.5, 0, 0.5214], ["La", "1d", 0.5, 0.5, 0.7904], ["Co", "1a", 0, 0, 0.7297], ["Cu", "1b", 0, 0.5, 0.5874], ["Cu", "1c", 0.5, 0, 0.2098], ["Cu", "1d", 0.5, 0.5, 0.0859]], "relaxed_in": "r²SCAN", "starting_structure": "a calculated one from the Alexandria database"}, "ground_state": {"method": "r²SCAN", "program": "our DFT code", "energy_above_hull_meV_per_atom": 55, "magnetic_order": "ferrimagnetic"}, "notes_on_the_results": {"notes": ["Within 1.5 eV of the Fermi level the density of states, per eV and atom and averaged over about 0.1 eV, is highest (1.50) at +1.35 eV. Within 1.5 eV of the Fermi level it is lowest (0.44) at the lower end of that range.", "The remaining notes are on the crystal's structure and ground state.", "Against the structure on which the magnetic orders were first compared, the lowest one's relaxation shifts atoms by up to 0.07 Å."]}, "run_times": {"this_property": ["Our DFT code, r²SCAN single point with density of states (16 atoms, 144 k-points, 714-point k-mesh for the density of states, spin-polarised): 8.0 min on 16 vCPUs (AMD EPYC)."]}}